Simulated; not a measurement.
{"formula": "LaMoO4F", "space_group": "C2/m", "property": "refractive index and optical absorption", "method": {"name": "r²SCAN by independent particles, moved to HSE06's gap, without excitons, local fields, phonons or spin–orbit coupling", "program": "dft", "known_error": "In our tests on 54 crystals with direct gaps over 1.2 eV, it missed the refractive index measured below the gap by 3% on average, while Abbe numbers were about a quarter too high, and absorption near the edge was often only half the measured."}, "notes": ["r²SCAN misplaces the f levels of La, so the transitions from or to them are unreliable.", "The onsets share the error of HSE06's gap. In our tests on 35 oxides of early transition metals to which it gave over 4 eV, HSE06's gap was always wider than the measured one, mostly an edge of absorption, by 1.0 eV on average.", "Coordinates of k are in the reciprocal axes of the conventional cell.", "The remaining notes are on the crystal's structure and ground state.", "In a wide-gap oxide of Ti, V, Nb, Ta, Mo or W, the gap in r²SCAN is typically 0 to 15% below the measured edge of absorption, by our tests."], "caution": "The crystal's structure or ground state is in some doubt; see the notes after the results.", "values": {"refractive_index_at_long_wavelengths": 1.81, "electronic_permittivity": 3.26, "refractive_index_at_589_nm": 1.84, "refractive_index_at_589_nm_by_polarisation": {"along b": 1.79, "perpendicular to the bc plane": 1.85, "along c": 1.88}, "birefringence_at_long_wavelengths": 0.077, "birefringence_at_589_nm": 0.083, "abbe_number": 32, "onset_of_direct_absorption_at_1_per_μm_eV": 5.57, "onset_above_band_gap_eV": 0.25, "onset_of_direct_absorption_at_10_per_μm_eV": 5.82, "direct_absorption_at_589_nm_per_μm": 0, "efficiency_of_an_ideal_solar_cell_0.5_μm_thick_by_direct_absorption_percent": 0.0}, "structure": {"cell": {"a": 9.981, "b": 7.666, "c": 7.152, "beta": 107.79}, "sites": [["La", "4i", 0.2054, 0, 0.11], ["Mo", "4i", 0.3502, 0, 0.7251], ["F", "4i", 0.0127, 0, 0.8248], ["O", "4i", 0.268, 0, 0.4719], ["O", "4i", 0.467, 0, 0.2238], ["O", "8j", 0.2036, 0.3195, 0.1574]], "relaxed_in": "r²SCAN", "starting_structure": "a guess, made by putting other elements into a known structure and scaling its cell"}, "ground_state": {"method": "r²SCAN", "program": "dft", "energy_above_hull_meV_per_atom": 29, "magnetic_order": "none"}, "notes_on_the_results": {"notes": ["Every transition is moved up by 1.09 eV, which makes the least direct gap 5.41 eV, as in HSE06. The band gap in HSE06 is 5.32 eV, and without phonons nothing is absorbed between the two.", "The transition across r²SCAN's least direct gap, at the zone-boundary point k = (0, 0, 0.5), is forbidden or nearly so: its Kane energy 2|p|²/m is under 0.01 eV. The first transition at that point whose mean Kane energy is 1 eV or more lies 0.36 eV higher.", "Some polarisation reaches 1 per μm at 5.45 eV, and at 5.69 eV all of them do, a spread of 0.24 eV. The first polarisation lies along b and the last at 17° from c, 90° apart.", "Up to 12 eV, the mean ε₂, smoothed by 0.1 eV, has peaks of 5.5 at 6.3 eV and 4.5 at 9.2 eV.", "The remaining notes are on the crystal's structure and ground state.", "The crystal's relaxation moved far from the starting structure.", "Another structure of this formula, one built by analogy with a form of SmMoO₄F, in space group P2_1/c, lies 19 meV per atom below the crystal."]}, "run_times": {"this_property": ["HSE06 single point with band energies (14 atoms, 3×3×3 k-mesh, bands at 6 k-points): 15 s on 16 vCPUs (AMD EPYC).", "r²SCAN single point with independent-particle optics (14 atoms, 75 k-points, 142 bands, k·p interpolation between the k-points): 90 s on 4 vCPUs (Intel Xeon).", "r²SCAN single point with independent-particle optics (14 atoms, 75 k-points, 1 k-point for the optics, 62 empty bands): 29 s on 4 vCPUs (Intel Xeon).", "Together these used 12 vCPU-minutes."]}}